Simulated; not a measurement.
{"formula": "Sc4PtAgAu2", "space_group": "R-3m", "property": "relaxed structure and formation energy", "method": {"name": "r²SCAN", "program": "our DFT code", "known_error": "On alloys and other crystals with few anions or none in our tests, it missed measured formation enthalpies by 0.05 eV per atom and volumes by 1.5% on average. Its competing phases and elements may have used any of our builds. Put on one zero, their energies agreed within 0.13 meV per atom in nine of ten, but about one magnetic run in fifty ended in another state."}, "notes": ["A learned potential took the relaxation's first steps, and DFT finished it. No distortion of lower symmetry was looked for, except any that an order of spins or orbitals brings, so the crystal may be unstable against one.", "The values with spin–orbit coupling rest on a further run, with no atom moved. All the others leave it out. In our tests on six compounds, our DFT code and VASP differed by 0.01 eV per atom on average in the coupling's effect on the formation energy.", "The hull is built from a list of measured and predicted phases of these elements, in the same method. Most of those were relaxed by a learned potential and then loosely by DFT, which in a few left the potential's cell as it was.", "In our tests the cohesive energies of 22 transition metals missed by 0.4 eV per atom on average, and a compound carries its elements' errors in proportion.", "The states at the Fermi level are averaged over about 0.1 eV.", "A label such as Sc1 counts that element's sites, in the structure's order.", "The formation energy is relative to hcp Sc (ferromagnetic in r²SCAN, unlike the real metal; the moments lower that metal by about 40 meV per Sc atom), fcc Pt, fcc Ag and fcc Au.", "Our list of phases has no other structure of this formula, so none was compared."], "values": {"formation_energy_eV_per_atom": -0.841, "energy_above_hull_meV_per_atom": 5, "cohesive_energy_eV_per_atom": 4.78, "band_gap_eV": 0.0, "states_at_fermi_level_per_eV_per_atom": 0.62, "unenhanced_sommerfeld_coefficient_mJ_per_K2_per_mol_of_atoms": 1.45, "density_g_per_cm3": 9.54, "volume_Å3_per_atom": 19.07, "magnetic_order": "none", "formation_energy_with_spin_orbit_eV_per_atom": -0.855, "band_gap_with_spin_orbit_eV": 0.0, "states_at_fermi_level_with_spin_orbit_per_eV_per_atom": 0.66, "dimensions_of_bonding": 3, "is_polar": false, "nearest_neighbours_Å": {"Sc–Pt": 2.8, "Sc–Au": 2.83, "Sc–Ag": 2.96}, "neighbours": {"Sc1": "1 Pt at 2.80 Å, 4 Au (3 at 2.83 and 1 at 2.86 Å), 3 Ag at 2.96 Å and 6 Sc (3 at 3.36 and 3 at 3.51 Å)", "Sc2": "3 Pt at 2.88 Å, 4 Au (1 at 3.00 and 3 at 3.02 Å), 1 Ag at 3.02 Å and 6 Sc (3 at 3.25 and 3 at 3.36 Å)", "Pt": "8 Sc (2 at 2.80 and 6 at 2.88 Å) [cube]", "Ag": "8 Sc (6 at 2.96 and 2 at 3.02 Å) and 6 Au at 3.26 Å", "Au": "8 Sc at 2.83 to 3.02 Å and 3 Ag at 3.26 Å"}, "shortest_distances_of_other_pairs_Å": {"Pt–Au": 3.47}, "lowest_mixture_of_other_formulas": [{"formula": "ScAu", "space_group": "Cmcm", "share_of_atoms": 0.5, "formation_energy_eV_per_atom": -0.86, "structure_is_by_analogy": true}, {"formula": "Sc3Pt2", "space_group": "P-3m1", "share_of_atoms": 0.312, "formation_energy_eV_per_atom": -1.157, "structure_is_from": "OQMD"}, {"formula": "ScAg2", "space_group": "I4/mmm", "share_of_atoms": 0.188, "formation_energy_eV_per_atom": -0.292, "structure_is_from": "the Materials Project"}], "energy_above_that_mixture_meV_per_atom": 5}, "structure": {"cell": {"a": 4.756, "c": 23.357}, "sites": [["Sc", "6c", 0, 0, 0.1198], ["Sc", "6c", 0, 0, 0.3705], ["Pt", "3a", 0, 0, 0], ["Ag", "3b", 0, 0, 0.5], ["Au", "6c", 0, 0, 0.2422]], "relaxed_in": "r²SCAN", "before_relaxation": {"source": "a calculated one from the Alexandria database", "space_group": "R-3m", "cell": {"a": 4.777, "c": 23.547}, "sites": [["Sc", "6c", 0, 0, 0.1199], ["Sc", "6c", 0, 0, 0.3707], ["Pt", "3a", 0, 0, 0], ["Ag", "3b", 0, 0, 0.5], ["Au", "6c", 0, 0, 0.2427]]}}, "notes_on_the_results": {"notes": ["The ScAu in the mixture lies 5 meV per atom below a measured form, which is in space group Pm-3m (COD 1510291).", "No lower state came from starting with parallel spins."]}, "run_times": {"relaxation_and_ground_state": ["The learned potential PET-MAD, first guess at the structure, which DFT may not use (8 atoms): 11 s on 4 vCPUs (AMD EPYC).", "Our DFT code, r²SCAN single point, 5 runs (8 atoms): from 9 s (64 k-points, spin-polarised) to 18 s (784 k-points) on 4 vCPUs (AMD EPYC), summing to 65 s.", "Our DFT code, r²SCAN relaxation (8 atoms, 256 k-points, 5 steps): 19 s on 4 vCPUs (AMD EPYC).", "Our DFT code, r²SCAN single point with band energies (8 atoms, 256 k-points, bands at 154 k-points): 20 s on 4 vCPUs (AMD EPYC).", "Our DFT code, r²SCAN single point with density of states (8 atoms, 108 k-points, 864-point k-mesh for the density of states): 13 s on 4 vCPUs (AMD EPYC).", "Our DFT code, r²SCAN+SOC single point with density of states (8 atoms, 108 k-points, 864-point k-mesh for the density of states): 17 s on 16 vCPUs (AMD EPYC).", "Together these used 13 vCPU-minutes."]}}